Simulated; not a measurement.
{"formula": "VFe8", "space_group": "I4/mmm", "property": "optical response and colour of a metal", "method": {"name": "r²SCAN", "program": "dft", "known_error": "In our tests on 21 metals, its reflectance near 633 nm missed the measured one by 4 percentage points in the median, but by 19 to 28 in copper, TiN and AuAl₂, and in an earlier test by 38 in VN."}, "notes": ["The spectrum is that of independent particles, without local fields or spin–orbit coupling. The free electrons' damping isn't calculated, but taken as 0.1 eV. The transitions between bands are smeared by 0.1 eV, and their lifetimes, which would smooth peaks and dips, are left out.", "A reflectance is a flat surface's at normal incidence, and the colour is that of its mirror reflection in daylight. They and ε are means over polarisations. The film is free-standing and has that mean ε, and the sunlight is AM1.5G. The sphere is far smaller than the wavelength, and a value for a range is a mean over photon energy. The dip is the lowest clear local minimum from 390 to 750 nm, and its place is only rough.", "These are the figures of the magnetic order that is given, and can change much with that order. The plasma energy and colour can be far off if the moments are false.", "The lowest plasmon is taken as the first energy at which ε₁ rises through zero with an ε₂ under 2, or under 5 if that zero is sharp. The strongest peak of energy loss can lie far higher.", "The remaining notes are on the crystal's structure and ground state.", "r²SCAN puts the magnetic metals Cr, Fe and Co too low in energy beside many of their compounds, so one that has been made can seem unstable, most of all where that element is among its competing phases.", "r²SCAN can give a metal moments that are too large, or that the real one lacks, and can choose the wrong order."], "values": {"unscreened_plasma_energy_of_free_electrons_eV": 4.91, "least_unscreened_plasma_energy_over_polarisations_eV": 4.76, "polarisation_of_plasmon_and_onset": "none, as they are those of the mean ε", "lowest_plasmon_eV": 7.15, "interband_onset_eV": null, "reflectance_percent": {"450 nm": 54, "550 nm": 54, "633 nm": 56, "650 nm": 56}, "permittivity_at_633_nm": {"ε1": 0.87, "ε2": 24}, "dip_in_reflectance": {"wavelength_nm": 400, "reflectance_percent": 52}, "interband_ε2": {"0.5 eV": 56, "0.75 eV": 34, "1 eV": 29, "1.25 eV": 27, "1.5 eV": 26, "2 eV": 23, "3 eV": 19, "5 eV": 6.3}, "colour_CIELAB": {"L*": 78, "a*": 1, "b*": 1, "C*": 1}, "sunlight_absorbed_by_an_opaque_piece_percent": 40, "daylight_through_a_10_nm_film_percent": 20, "width_of_hyperbolic_range_eV": 0.0, "absorption_of_a_small_sphere_in_water_um2_per_um3": {"400 to 700 nm": 12, "700 to 1350 nm": 5.1}, "mean_interband_ε2_from_800_to_2500_nm": 32}, "structure": {"cell": {"a": 8.524, "c": 2.918}, "sites": [["V", "2a", 0, 0, 0], ["Fe", "8h", 0.3322, 0.3322, 0], ["Fe", "8i", 0.3348, 0, 0]], "relaxed_in": "r²SCAN", "starting_structure": "a calculated one from the Open Quantum Materials Database"}, "ground_state": {"method": "r²SCAN", "program": "dft", "energy_above_hull_meV_per_atom": 11, "magnetic_order": "ferrimagnetic"}, "notes_on_the_results": {"notes": ["The free electrons' plasma energy is 4.91 eV (4.8 across c and 5.2 along c). The mean ε₁ first rises through zero at 1.39 eV, but with an ε₂ of 27 that is too damped to count as a plasmon. The lowest zero that is sharp, or has little loss, is the plasmon at 7.15 eV. By axis, the lowest plasmons are: 7.17 eV (a zero at 1.61 eV is too damped) across c and 7.12 eV (a zero at 1.00 eV is too damped) along c.", "Up to 8 eV, the mean ε₂ of the transitions between bands has a local peak of 6.3 at 7.7 eV. It is already over 1 at 0.3 eV, the lowest energy that is looked at, so no onset is given. A clear window, in which it stays under 1 just above the plasmon, is looked for only where the plasmon lies under 5 eV.", "At 633 nm, by axis, ε is 1.9 + 22i across c and −1.2 + 27i along c. Depending on the polarisation, it reflects 54% across c and 59% along c, a contrast of 5 points.", "The absorption of a small sphere of it in water has no strong, clear peak between 0.5 and 5 eV, but rises to 66 μm² per μm³ by 5 eV. The sphere's plasmon needs ε₁ near −3.5 and a small ε₂.", "From 1.01 eV to 1.61 eV, ε₁ is negative for one polarisation and positive for another, and that is the widest of several such stretches. But to count as hyperbolic it has to be larger in size than ε₂ in both, and no such range is 0.05 eV wide. Within that stretch it comes nearest at 1.20 eV, where ε is −6.9 + 27i across c and 5.3 + 32i along c."]}, "run_times": {"this_property": ["r²SCAN single point with independent-particle optics (9 atoms, 768 k-points, 384-point k-mesh for the optics, 162 bands, k·p interpolation between the k-points, spin-polarised): 4.2 min on 4 vCPUs (AMD EPYC)."]}}